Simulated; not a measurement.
{"formula": "CsTmS2", "space_group": "R-3m", "property": "point defect", "of": {"defect": "interstitial H"}, "method": {"name": "HSE06 supercell at one k-point, with the atoms held where r²SCAN+rVV10 left them after a search in PBEsol, and corrected for its size", "program": "VASP 6.6.1, with our DFT code for the band gap and the permittivities, and pydefect 0.10.1 for the correction", "known_error": "Hydrogen's levels were 0.09 eV from measured ones on average in eight semiconductors, though in wide gaps it came out deep where a shallow state is also seen."}, "notes": ["Charges from +1 to −1 were calculated, in a supercell of 48 atoms whose images lie 11.5 Å apart. There, at one mean-value k-point, away from Γ, VASP relaxed ten defect structures with PBEsol, and then, with r²SCAN+rVV10, the best at each charge that the defect held. A relaxation stops, often at its first step in the second functional, once it is predicted to gain under 4 meV more in the first or 8 meV in the second, and that gain is counted. One that runs out of steps may have up to 50 meV left. The size correction (after Kumagai and Oba) uses a static permittivity of 8.8 to 12.7 by axis.", "Only its likeliest places were calculated, so a lower one may have been missed. Only the nearest neighbours are listed, so longer bonds may be left out.", "The remaining notes are on the crystal's structure and ground state.", "Tm is calculated as trivalent, with its 4f electrons held in the core, so their moment and levels are left out. Its PAW file is pslibrary's, regenerated with an added f projector that was set by agreement with VASP.", "Tm's empty 4f level may really lie below the conduction band, and narrow the gap.", "The gap in r²SCAN+rVV10 is usually too narrow, unless a real 4f level lies inside it."], "caution": "Some of these results are doubtful; see the notes after them.", "values": {"host_band_gap_eV": 3.0, "stable_charges": [1, -1], "transition_levels": [{"charges": "+1/-1", "above_valence_band_eV": 2.07, "below_conduction_band_eV": 0.94}]}, "structure": {"cell": {"a": 3.995, "c": 23.999}, "sites": [["Cs", "3a", 0, 0, 0], ["Tm", "3b", 0, 0, 0.5], ["S", "6c", 0, 0, 0.2269]], "relaxed_in": "r²SCAN+rVV10", "starting_structure": "a calculated one from the Materials Project"}, "ground_state": {"method": "r²SCAN+rVV10", "program": "our DFT code", "energy_above_hull_meV_per_atom": 0, "magnetic_order_without_4f_moments": "none"}, "notes_on_the_results": {"notes": ["VASP then ran HSE06 on four of the defect's structures and on the perfect cell, with the atoms held. Those are the states that were stable in r²SCAN or might become so, and the hybrid hasn't tested any other charge. The valence-band top is the perfect cell's highest level, moved by r²SCAN's step from its k-point to the true top, and the gap of 3.0 eV is HSE06's by our DFT code. The 4f electrons of Tm are held in the core, so any band edge, level or trapping that they would bring is left out.", "As the Fermi level rises through the gap, the defect's charge goes from +1 to −1. (+1/−1) lies 2.07 eV above the valence-band top and 0.94 eV below the conduction-band bottom. It takes more than one electron at once (negative U), and there the charge 0 lies 0.62 eV higher.", "Counting from the valence-band top, the study from r²SCAN+rVV10's energies, in the same gap, has (+1/−1) at 1.99 eV.", "At a charge of +1, it has 1 S at 1.34 Å. At a charge of −1, it has 1 Tm at 2.08 Å and 3 Cs at 2.69 Å.", "HSE06 often makes so wide a gap too narrow, by a few tenths of an eV or, in the widest, by over 2 eV, so levels may lie further from one edge or both than is given, and one just inside the true gap may be missed.", "Another form of this crystal is 2 meV per atom lower, so this one may be unstable to a distortion that this supercell can't hold."]}, "run_times": {"this_property": ["Our DFT code, r²SCAN single point, 2 runs (4 atoms): 5 s (100 k-points) and 6 s (392 k-points) on 4 vCPUs (AMD EPYC).", "Our DFT code, r²SCAN single point with band energies, 3 runs (4 atoms): from 6 s (100 k-points, bands at 13 k-points) to 7 s (100 k-points, bands at 60 k-points) on 4 vCPUs (AMD EPYC), summing to 19 s.", "Our DFT code, HSE06 single point with band energies (4 atoms, 100 k-points, bands at 1 k-point): 16 s on 16 vCPUs (AMD EPYC).", "Our DFT code, r²SCAN DFPT Γ-point phonons, permittivity and Born charges with their ground state (4 atoms, 100 k-points, 240-point k-mesh for the field's response in a reduced basis, 1,600-point k-mesh for the sum of the electric susceptibility): 3.3 min on 4 vCPUs (AMD EPYC).", "pydefect, finite-size charge corrections, 16 runs: 1 to 2 s each on 4 vCPUs, summing to 31 s.", "Its runs, timed or not, include those on the perfect crystal, and the semilocal search for the defect's structures."]}}